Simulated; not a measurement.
{"formula": "Ba2CeUO6", "space_group": "C2/m", "property": "electric field gradients and quadrupole couplings", "method": {"name": "r²SCAN+U (U = 1 eV on Ce and 1 eV on uranium)", "program": "dft", "known_error": "In our tests on 74 crystals, none a known magnet or with a U, 83 quadrupole couplings lay typically 10% from the measured ones, but small ones can be far off, and in four salts with nearly degenerate d orbitals Fe's Mössbauer splittings were mostly 1.6 to 3 times too large."}, "notes": ["The gradients are for atoms at rest. Vzz is the tensor's principal value of largest size. A coupling is the size of eQVzz/h, for the isotope's tabulated quadrupole moment Q (Stone, IAEA, INDC(NDS)-0833, 2021). A site's number counts its element's sites in the structure's order.", "Spin–orbit coupling is left out, which can move the gradients at and beside Ce and U. In our tests it moved some heavy elements' by next to nothing, and Bi's in Bi₂Se₃ by over half.", "The gradients are those of the magnetic state, whose order, uneven filling of the orbitals or slight distortion can give a site a gradient or an asymmetry that the structure's symmetry forbids. Where it makes a site's atoms differ, the largest is given. An NQR line leaves out the hyperfine field of that order, which would split it.", "The remaining notes are on the crystal's structure and ground state.", "The ground state's moments on uranium are the spins alone, without the orbital moments that spin–orbit coupling brings. The real moments on uranium, and their order, may be quite different, or they may vanish.", "In our tests on UO₂, CeO₂ and CeF₃, the gap in r²SCAN+U was about 1 to 3 eV too narrow (against the measured gaps in Chen and Kaltsoyannis, J. Phys. Chem. C 126, 11426, 2022; Lukens et al., Chemical Science, 2023; and Itoh et al., Journal of Luminescence, 2009).", "With spin–orbit coupling a gap in r²SCAN+U is usually too narrow, so it needn't be nearer the real one than the gap without.", "r²SCAN+U can choose the wrong magnetic order, or give one to a crystal that really has none."], "caution": "The crystal's structure or ground state is in some doubt; see the notes after the results.", "values": {"sites": {"Ba": {"Vzz_1e21_V_per_m2": -8.76, "asymmetry": 0.65, "isotope": "137Ba", "quadrupole_coupling_size_MHz": 50.0, "highest_NQR_line_MHz": 26.7}, "Ce": {"Vzz_1e21_V_per_m2": null}, "U": {"Vzz_1e21_V_per_m2": null}, "O1": {"Vzz_1e21_V_per_m2": 1.29, "asymmetry": 0.59, "Vzz_axis": "along b", "isotope": "17O", "quadrupole_coupling_size_MHz": 0.796, "highest_NQR_line_MHz": 0.225}, "O2": {"Vzz_1e21_V_per_m2": -1.29, "asymmetry": 0.48, "Vzz_axis": "towards a neighbouring Ce", "isotope": "17O", "quadrupole_coupling_size_MHz": 0.797, "highest_NQR_line_MHz": 0.229}}}, "structure": {"cell": {"a": 10.81, "b": 6.254, "c": 6.317, "beta": 125.32}, "sites": [["Ba", "4i", 0.2489, 0, 0.7374], ["Ce", "2a", 0, 0, 0], ["U", "2d", 0, 0.5, 0.5], ["O", "4i", 0.2639, 0, 0.1745], ["O", "8j", 0.0508, 0.2596, 0.3144]], "relaxed_in": "r²SCAN+U (U = 1 eV on Ce and 1 eV on uranium)", "starting_structure": "a guess, made by putting other elements into another crystal's structure, and relaxing or resizing it with learned potentials"}, "ground_state": {"method": "r²SCAN+U", "program": "dft", "energy_above_hull_meV_per_atom": 0, "magnetic_order": "ferrimagnetic"}, "notes_on_the_results": {"notes": ["In 10²¹ V/m², Vzz comes out as −5.31 (asymmetry 0.34) at Ce and −12.4 (asymmetry 0.64) at U. That isn't given as a value, since the f shell may be partly filled, and this calculation can't be relied on for which of its orbitals are filled.", "By Löwdin's projections, O1's p orbital along the axis of Vzz holds 1.64 electrons, and the two across it 1.62 each on average; O2's p orbital along the axis of Vzz holds 1.60 electrons, and the two across it 1.64 each on average. These counts move charge from anions to cations, so they compare only between sites with like neighbours, and to about 0.03 electron. In our tests an imbalance of under 0.2 electron followed the gradient poorly.", "The remaining notes are on the crystal's structure and ground state.", "The crystal's relaxation began in space group P-1 with 10 atoms in the primitive cell, and ended within 0.03 Å of the higher symmetry of space group C2/m.", "The electrons with a U may settle in several states, and this is the lowest that a search found in this cell."]}, "run_times": {"this_property": ["r²SCAN+U single point with electric field gradients (10 atoms, 6×6×6 k-mesh, spin-polarised): 36 s on 16 vCPUs (AMD EPYC).", "r²SCAN+U single point (10 atoms, 6×6×6 k-mesh, spin-polarised): 40 s on 16 vCPUs (AMD EPYC).", "Together these used 20 vCPU-minutes."]}}